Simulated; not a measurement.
{"formula": "Ba3Fe2Ge4O14", "space_group": "C2", "property": "surface energy and band edges", "of": {"face": "(2 0 -1)", "terminations": ["half a plane of O, with Fe at 0.12 Å, 2 O at 0.23 Å, Ba at 0.46 Å, O at 0.84 Å, Ge at 1.25 Å and Ge at 1.54 Å beneath it as cut", "half a plane of O, with Ba at 0.25 Å, O at 0.63 Å, Ge at 1.03 Å and GeO at 1.36 Å beneath it as cut"]}, "method": {"name": "r²SCAN+U (U = 2.5 eV on Fe) on a slab", "program": "dft"}, "notes": ["The cut leaves half of one plane on each side, and a face that ends in a whole plane can have very different values.", "The cut breaks 14.3 Ba–O (2.65 to 3.18 Å), 3.9 Fe–O (1.84 to 2.11 Å) and 1.3 Ge–O (1.73 Å) bonds per nm², for the two new faces together.", "The slab's two sides differ, so its energy and stress are their means, and any pair of numbers is in the order of the terminations.", "With a U, the d or f electrons at a face may have several states, and no other was sought.", "The slab is bare and stoichiometric. A learned potential (PET-OMat) chose its cut.", "The remaining notes are on the crystal's structure and ground state.", "In our tests on oxides, the gap in r²SCAN with a U missed measured ones by 0.5 eV on average, and was about as often too wide as too narrow.", "r²SCAN+U can choose the wrong magnetic order, or give one to a crystal that really has none."], "caution": "Some of these results are doubtful; see the notes after them.", "structure": {"cell": {"a": 14.935, "b": 8.477, "c": 5.266, "beta": 90.91}, "sites": [["Ba", "2a", 0, 0, 0], ["Ba", "4c", 0.2066, 0.6417, 0.9925], ["Fe", "2a", 0, 0.4354, 0], ["Fe", "2b", 0, 0.6655, 0.5], ["Ge", "4c", 0.1238, 0.3109, 0.4878], ["Ge", "4c", 0.168, 0.9341, 0.5091], ["O", "4c", 0.055, 0.259, 0.2347], ["O", "4c", 0.0588, 0.5869, 0.2225], ["O", "4c", 0.0866, 0.8173, 0.6517], ["O", "4c", 0.1047, 0.438, 0.737], ["O", "4c", 0.1547, 0.1263, 0.6435], ["O", "4c", 0.1701, 0.9327, 0.1854], ["O", "4c", 0.2286, 0.3714, 0.345]], "relaxed_in": "r²SCAN+U (U = 2.5 eV on Fe)", "starting_structure": "a calculated one from the Materials Project", "slab": {"atoms": 115, "thickness_A": 21.7, "surface_cell": {"a": 8.48, "b": 10.01, "gamma": 115.1}}}, "values": {"mean_surface_energy_J_per_m2": null, "ionisation_energy_eV": null, "electron_affinity_eV": null}, "ground_state": {"method": "r²SCAN+U", "program": "dft", "energy_above_hull_meV_per_atom": 4, "magnetic_order": "ferrimagnetic"}, "notes_on_the_results": {"notes": ["As cut, the slab has an electric field inside, from a polar cut or from charge that passes between its sides, and it wasn't relaxed. Another termination of this face needn't have one. Such a field tilts a slab's levels, and makes its energy depend on its thickness. So its figures are unreliable, and none is given as a value."], "on_the_method": {"known_error": "None applies, since it gives no value."}}, "run_times": {"this_property": ["The learned potential PET-OMat, first guess at the structure, which DFT may not use (23 atoms): 17 s on 4 vCPUs (AMD EPYC).", "The learned potential PET-OMat, screening and relaxations of candidate slabs, 6 runs: from 2.2 min (at most 96 atoms, 1 face) to 10 min (at most 96 atoms, 12 faces) on 16 vCPUs (AMD EPYC), summing to 27 min.", "r²SCAN+U single point, 21 runs (spin-polarised): from 14 s (23 atoms, 36 k-points) to 12 min (69 atoms, 77 k-points, cell with vacuum) on 16 vCPUs (AMD EPYC), summing to 68 min.", "r²SCAN+U single point, 3 runs (spin-polarised, cell with vacuum): from 17 min (115 atoms, 42 k-points) to 29 min (138 atoms, 36 k-points) on 32 vCPUs (AMD EPYC), summing to 65 min.", "r²SCAN+U single point (23 atoms, 32 k-points, spin-polarised): 46 s on 4 vCPUs (AMD EPYC).", "r²SCAN+U relaxation in a fixed cell, 6 runs (spin-polarised, cell with vacuum): from 69 s (46 atoms, 8 k-points, 7 steps) to 5.2 min (138 atoms, 4 k-points, 7 steps) on 16 vCPUs (AMD EPYC), summing to 20 min.", "r²SCAN+U single point with band energies, 3 runs (spin-polarised, cell with vacuum): from 2.2 min (69 atoms, 12 k-points, bands at 22 k-points) to 12 min (138 atoms, 8 k-points, bands at 22 k-points) on 16 vCPUs (AMD EPYC), summing to 22 min.", "r²SCAN+U single point with band energies (23 atoms, 30 k-points, bands at 1 k-point, spin-polarised): 38 s on 4 vCPUs (AMD EPYC).", "HSE06 single point with band energies (23 atoms, 30 k-points, bands at 1 k-point, spin-polarised): 72 s on 16 vCPUs (AMD EPYC).", "HSE06 single point (92 atoms, 3 k-points, spin-polarised, cell with vacuum): 6.9 min on 16 vCPUs (AMD EPYC).", "Together these used 73 vCPU-hours.", "These runs were for 6 cuts of its faces together."]}}